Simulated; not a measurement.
{"formula": "Ge3Si", "space_group": "P-4m2", "property": "core-level shift in X-ray photoemission", "of": {"line": "Si 2p", "reference": "silicon, in space group 227"}, "method": {"name": "r²SCAN without spin–orbit coupling, with a core electron taken out of one atom in a supercell of 32 atoms, and the valence electrons relaxed (ΔSCF). Our own script subtracts the reference crystal's result", "program": "VASP 6.6.1, with our DFT code and pydefect 0.10.1 for a charged supercell's images", "known_error": "In our tests on 31 lines of mostly covalent crystals with a gap and no oxygen or halogen, it missed the measured shifts by 0.3 eV on average, usually too high, and by about 0.9 in diamond, AlN and ZnS, while in ionic oxides most shifts were about 1 eV too high."}, "notes": ["The hole leaves the supercell charged. The screening part includes a correction of +0.16 eV for its periodic images, with the electrons' permittivity of 14.6 to 14.7 that our DFT code gives in r²SCAN.", "Counted from the valence band's top, as the known error's measurements of such crystals are too, a shift tells as much of that top as of the atom's charge. Counted from the Fermi level, as most spectra are, the line would lie higher by up to that top's real distance from the conduction band. The top is r²SCAN's, whose error differs between kinds of state, so a small shift between two crystals with unlike tops may be the functional's.", "The reference is counted from its valence band's top, so the shift is higher than it would be from its Fermi level, by up to its gap. The reference's hole is corrected for its periodic images, and that is subtracted with it.", "A positive shift is a higher binding energy than the reference's. The initial-state part is from the level's depth in the ground state, and the screening part is positive where the hole is screened less well than in the reference. Satellites, vibrations and surfaces are left out.", "The level's depth is from the crystal's own cell, and the screening part from two runs of the supercell with the same settings, with the hole and without. There the hole's atom is a species of its own, and the others may have softer PAW files.", "The reference was calculated at its measured structure."], "values": {"binding_energy_from_the_valence_band_top_eV": 99.34, "binding_energy_shift_eV": 0.55, "initial_state_part_eV": 0.74, "screening_part_eV": -0.19, "counted_from": "the valence band's top", "reference_counted_from": "the valence band's top"}, "structure": {"cell": {"a": 3.967, "c": 5.604}, "sites": [["Ge", "1a", 0, 0, 0], ["Ge", "2g", 0, 0.5, 0.2557], ["Si", "1c", 0.5, 0.5, 0.5]], "relaxed_in": "r²SCAN", "starting_structure": "an ordered model of a disordered alloy, made by putting other elements into a structure from the Materials Project or the Crystallography Open Database and relaxing it with the learned potential PET-OMat"}, "ground_state": {"method": "r²SCAN", "program": "our DFT code", "energy_above_hull_meV_per_atom": 8, "magnetic_order": "none"}, "notes_on_the_results": {"notes": ["The remaining notes are on the crystal's structure and ground state.", "At its size, the gap in r²SCAN is typically 20 to 40% too narrow, by our tests, and can be under half the real one."]}, "run_times": {"this_property": ["Our DFT code, r²SCAN DFPT permittivity and Born charges with their ground state, 2 runs: 3 s (2 atoms, 9×9×9 k-mesh, further k-points of its own for the field's response) and 53 s (4 atoms, 392 k-points, 2,304-point k-mesh for the density and further k-points of its own for the field's response) on 4 vCPUs (AMD EPYC).", "pydefect, image-charge correction, 2 runs: 2 s each on 4 vCPUs (AMD EPYC).", "Its runs, timed or not, include those on its reference."]}}